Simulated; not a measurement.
{"formula": "C12H10O2S2", "space_group": "P2_1/c", "property": "band gap", "method": {"name": "HSE06, without phonons or spin–orbit coupling, but for the values that name the coupling", "program": "dft", "known_error": ""}, "notes": ["HSE06's band edges were sought on its k-mesh, at points where the ground state's bands lie at or near their edges, and where its own levels pointed to a narrower gap. So a place that symmetry doesn't fix is usually taken from those bands, and is only rough.", "Coordinates of k are in the reciprocal axes of the conventional cell."], "structure": {"cell": {"a": 5.464, "b": 6.115, "c": 16.63, "beta": 106.98}, "sites": [["C", "4e", 0.0087, 0.2197, 0.0838], ["C", "4e", 0.0822, 0.0997, 0.0151], ["C", "4e", 0.16, 0.0881, 0.6187], ["C", "4e", 0.325, 0.7421, 0.2014], ["C", "4e", 0.3576, -0.0094, 0.5957], ["C", "4e", 0.4502, 0.6998, 0.1422], ["H", "4e", 0.0679, 0.2133, 0.963], ["H", "4e", 0.2851, 0.0559, 0.038], ["H", "4e", 0.3575, 0.6249, 0.746], ["H", "4e", 0.3986, 0.1969, 0.8666], ["H", "4e", 0.4339, 0.0587, 0.548], ["O", "4e", 0.1709, 0.6611, 0.3909], ["S", "4e", 0.0943, 0.5537, 0.1997]], "relaxed_in": "r²SCAN+rVV10", "starting_structure": "a measured one from the Crystallography Open Database"}, "values": {"band_gap_eV": 3.8, "gap_type": "indirect", "valence_top_at": "zone-boundary point k = (0.5, 0, 0)", "conduction_bottom_at": "near k = (0.5, 0.4, 0)", "least_direct_gap_eV": 3.87, "least_direct_gap_at": "near k = (0.5, 0.13, 0)", "band_gap_with_spin_orbit_eV": 3.8}, "ground_state": {"method": "r²SCAN+rVV10", "program": "dft", "energy_above_hull_meV_per_atom": 203, "band_gap_eV": 3.06, "magnetic_order": "none"}, "notes_on_the_results": {"notes": ["Spin–orbit coupling doesn't change the gap in r²SCAN on this structure, and so is taken not to change HSE06's.", "The remaining notes are on the crystal's structure and ground state.", "Its volume ends 7% smaller than in the measured structure from which it began. The calculation leaves out thermal and zero-point expansion."]}, "run_times": {"this_property": ["HSE06 single point with band energies (52 atoms, 12 k-points, bands at 8 k-points): 41 s on 16 vCPUs (Intel Xeon).", "r²SCAN single point, 2 runs (52 atoms): 8 s (18 k-points) and 21 s (72 k-points) on 16 vCPUs (Intel Xeon).", "r²SCAN single point with band energies, 4 runs (52 atoms, 18 k-points): from 10 s (bands at 56 k-points) to 25 s (bands at 58 k-points) on 16 vCPUs, summing to 65 s.", "r²SCAN+SOC single point with band energies (52 atoms, 18 k-points, with a search for the band edges over many further k-points): 36 s on 16 vCPUs (Intel Xeon).", "Together these used 46 vCPU-minutes.", "Of these, the runs added for a study of the band edges with spin–orbit coupling (methods run: r²SCAN, r²SCAN+SOC) used 35 vCPU-minutes.", "A calculation may also rest on runs that weren't added for it."]}}